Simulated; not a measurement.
{"formula": "Sr3Ga2Si", "space_group": "Pnma", "property": "magnetic ground state among collinear orders", "method": {"name": "r²SCAN", "program": "dft", "known_error": "On metals with no moment on V to Ni or in an f shell in our tests, it told rightly whether a magnet has a net moment or is an antiferromagnet in 4 of 7, gave moments to 7 of 18 that have no magnetic order, and made weak magnets' moments several times too large. Its competing phases and elements may have used any of our builds. Put on one zero, their energies agreed within 0.13 meV per atom in nine of ten, but about one magnetic run in fifty ended in another state."}, "notes": ["The polarisation is averaged over about 0.1 eV.", "This is the lowest state found from two collinear starts."], "caution": "Some of these results are doubtful; see the notes after them.", "structure": {"cell": {"a": 12.88, "b": 4.212, "c": 13.474}, "sites": [["Sr", "4c", 0.0702, 0.25, 0.1231], ["Sr", "4c", 0.1979, 0.25, 0.7954], ["Sr", "4c", 0.3855, 0.25, 0.053], ["Ga", "4c", 0.2992, 0.25, 0.4816], ["Ga", "4c", 0.4614, 0.25, 0.8152], ["Si", "4c", 0.1339, 0.25, 0.3677]], "relaxed_in": "r²SCAN", "starting_structure": "a calculated one from the Alexandria database"}, "values": {"magnetic_order": "ferromagnetic", "kind_of_order_is_decided_in_this_method": false, "net_moment_μB_per_formula_unit": 0.18, "magnetisation_T": 0.012, "spin_polarisation_at_fermi_level_percent": 3}, "ground_state": {"method": "r²SCAN", "program": "dft", "energy_above_hull_meV_per_atom": 83}, "notes_on_the_results": {"notes": ["The magnetic order is undecided, since no order with opposed spins was tried. The values are for parallel spins. The moment lies between the atoms. DFT often gives a metal weak moments that the real one lacks, so this one's may not be real."]}}